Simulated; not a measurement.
{"formula": "CaAlSiN3", "space_group": "Cc", "property": "relaxed structure and ground state", "method": {"name": "RPBE", "program": "dft", "in_general": "The crystal is relaxed with density functional theory in a plane-wave PAW code, using RPBE, a GGA functional, with spin. DFT starts from a learned potential's guess (PET-MAD or PET-OMat) where that lies near the starting structure, and from the starting structure too where the guess goes far. A few collinear magnetic orders are tried wherever a moment survives, and the relaxation keeps the starting symmetry unless such an order lowers it. All this is at 0 K, for perfectly ordered crystals, without zero-point energy, spin–orbit coupling, a Hubbard U or long-range dispersion forces.", "caveats": ["Al and Si are usually mixed on one site. Here they are ordered, in Cc."]}, "structure": {"cell": {"a": 9.981, "b": 5.732, "c": 5.111, "beta": 90.07}, "sites": [["Ca", "4a", 0, 0.1873, 0], ["Al", "4a", 0.1763, 0.3408, 0.4673], ["Si", "4a", 0.3281, 0.1569, 0.9726], ["N", "4a", -0.0053, 0.2519, 0.5082], ["N", "4a", 0.2157, 0.3595, 0.1035], ["N", "4a", 0.2926, 0.116, 0.6303]], "relaxed_in": "RPBE", "starting_structure": "a guess, made by putting its elements into the structure of NaSi2N3 from the Materials Project", "before_relaxation": {"space_group": "Cc", "cell": {"a": 9.791, "b": 5.683, "c": 5.047, "beta": 90}, "sites": [["Ca", "4a", 0, 0.1641, 0], ["Al", "4a", 0.1707, 0.3461, 0.4715], ["Si", "4a", 0.3293, 0.1539, 0.9715], ["N", "4a", 0, 0.2733, 0.5141], ["N", "4a", 0.2191, 0.3747, 0.124], ["N", "4a", 0.2809, 0.1253, 0.624]]}}, "values": {"volume_Å3_per_atom": 12.18, "density_g_per_cm3": 3.12, "formation_energy_eV_per_atom": -1.12, "band_gap_eV": 3.47, "least_direct_gap_eV": 3.5, "magnetic_order": "none"}, "notes_on_the_results": {"notes": ["Relaxed CaAlSiN₃: space group Cc, 12 atoms in the primitive cell, 12.18 Å³ per atom, 3.12 g/cm³", "Neighbours: Ca has 5 N at 2.43 to 2.62 Å [1 more N at 3.22 Å]. Al has 4 N (2 at 1.89, 1 at 1.90 and 1 at 1.92 Å) [AlN₄ tetrahedron, angles 105 to 114°]. Si has 4 N (2 at 1.75 and 2 at 1.80 Å) [SiN₄ tetrahedron, angles 106 to 114°]. N1 has 1 Si at 1.75 Å, 1 Al at 1.89 Å (Si–N–Al 145°) and 3 Ca (1 at 2.52, 1 at 2.54 and 1 at 2.62 Å). N2 has 1 Si at 1.75 Å, 2 Al at 1.89 and 1.90 Å and 1 Ca at 2.43 Å. N3 has 2 Si at 1.80 Å, 1 Al at 1.92 Å and 1 Ca at 2.45 Å. The shortest Ca–Al distance is 3.09 Å, Ca–Si 3.10 Å, Si–Si 3.12 Å, Al–Si 3.13 Å, Al–Al 3.14 Å and Ca–Ca 3.34 Å.", "Formation energy: −1.120 eV per atom, from fcc Ca (space group Fm-3m), fcc Al (space group Fm-3m), Si (space group Fd-3m) and N₂ molecules.", "Magnetism: no moments survive from a start with parallel spins.", "Band gap (RPBE): 3.47 eV, indirect, from a point near k = (0, 0, 0.17) to Γ. At their nearest, the two edges' k-points lie 0.20 Å⁻¹ apart. The least direct gap is 3.50 eV, at Γ. Here k is in the reciprocal axes of the conventional cell."]}, "run_times": {"this_calculation": ["The learned potential PET-MAD, first guess at the structure, which DFT may not use (12 atoms): 11 s on 4 vCPUs (AMD EPYC).", "RPBE single point, 2 runs (12 atoms): 10 s (72 k-points, spin-polarised) and 15 s (256 k-points) on 4 vCPUs (AMD EPYC).", "RPBE relaxation (12 atoms, 72 k-points, 6 steps): 12 s on 4 vCPUs (AMD EPYC).", "RPBE single point with band energies, 2 runs (12 atoms, 72 k-points): 5 s (bands at 15 k-points) and 17 s (bands at 122 k-points) on 4 vCPUs (AMD EPYC).", "Together these used 4.7 vCPU-minutes."]}}